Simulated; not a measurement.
{"formula": "LiCaPb", "space_group": "P-6m2", "property": "electron–phonon coupling and superconductivity", "method": {"name": "Harmonic phonons and their coupling to the electrons by linear response in r²SCAN, without spin–orbit coupling, and then the isotropic Eliashberg equations, with an assumed μ* of 0.13, the conventional value (arXiv:cond-mat/9604124), which we take at the phonons' root mean square energy", "program": "dft", "known_error": "In our tests on 39 superconductors it gave 0.3 to 5.5 times the measured transition temperature, and typically 1.3 times, on 20 its λ was typically 1.5 times the value inferred from experiment, and a few metals that hardly superconduct, or don't, got transitions of up to 12 K."}, "notes": ["The mesh of phonons stands for a supercell 15 Å wide. The electrons' smearing of 0.4 eV, with which the phonons were calculated, can hide a weak charge-density wave. For the sums over the Fermi surface, the phonons and their coupling were interpolated onto a much denser mesh.", "With an eighth of the points on the mesh for the Fermi surface, λ comes out within 1%. The full mesh's density of states is within 3% of the converged one. The phonons' own mesh wasn't refined. At q = (0.5, 0, 0) and q = (0.5, 0, 0.5) in the reciprocal axes of the cell that is given, where a distortion would double the primitive cell, the phonons are merely interpolated, so an instability there could be missed.", "Spin–orbit coupling is left out, which may matter with Pb.", "A transition temperature of zero means that none was found down to 0.1 K."], "values": {"electron_phonon_coupling_lambda": 0.3, "lambda_by_the_element_that_moves": {"Li": 0.06, "Ca": 0.09, "Pb": 0.15}, "three_lowest_branches_share_of_lambda_percent": 25, "most_strongly_coupled_share_of_the_zone_that_gives_half_of_lambda_percent": 33, "superconducting_temperature_K": 0.0, "superconducting_temperature_at_other_mu_star_K": {"0.10": 0, "0.16": 0}, "superconducting_temperature_anisotropic_K": 0.0, "sommerfeld_coefficient_with_phonon_enhancement_mJ_per_K2_per_mol_of_formula_units": 2.9, "states_of_both_spins_at_fermi_level_per_eV_per_atom": 0.32, "plasma_energy_eV": 2.6, "root_mean_square_fermi_speed_1e6_m_per_s": 0.46, "coupling_weighted_logarithmic_mean_phonon_energy_meV": 11, "coupling_weighted_root_mean_square_phonon_energy_meV": 18, "lambda_times_mean_square_phonon_energy_meV2": 95, "phonon_energy_below_which_half_of_lambda_lies_meV": 8.8, "highest_phonon_energy_meV": 44}, "structure": {"cell": {"a": 4.946, "c": 10.957}, "sites": [["Li", "1a", 0, 0, 0], ["Li", "2h", "1/3", "2/3", 0.3039], ["Ca", "1f", "2/3", "1/3", 0.5], ["Ca", "2i", "2/3", "1/3", 0.1662], ["Pb", "1c", "1/3", "2/3", 0], ["Pb", "2g", 0, 0, 0.3478]], "relaxed_in": "r²SCAN", "starting_structure": "a measured one from the Crystallography Open Database"}, "ground_state": {"method": "r²SCAN", "program": "dft", "energy_above_hull_meV_per_atom": 0, "magnetic_order": "none"}, "run_times": {"this_property": ["r²SCAN single point, 2 runs (9 atoms): 8 s (75 k-points) and 30 s (500 k-points) on 4 vCPUs (Intel Xeon).", "r²SCAN relaxation (9 atoms, 256 k-points, 2 steps): 8 s on 16 vCPUs (Intel Xeon).", "r²SCAN DFPT electron–phonon coupling with its ground state, Boltzmann resistivity and Eliashberg equations (9 atoms, 144 k-points, 18-point q-mesh, 3,888-point fine k- and q-mesh): 8.8 min on 60 vCPUs (Intel Xeon).", "Together these used 8.9 vCPU-hours."]}}